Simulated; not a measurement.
{"formula": "Na3Mg2SbO6", "space_group": "C2/m", "property": "band gap", "method": {"name": "HSE06, without phonons or spin–orbit coupling, but for the values that name the coupling", "program": "dft", "known_error": "In our tests on crystals other than halides to which it gave 4 to 6 eV, HSE06 missed 14 measured band gaps by 0.4 eV on average, nearly always too narrow, and 28 edges of absorption by as much, either way."}, "notes": ["HSE06's band edges were sought on its k-mesh, at points where the ground state's bands lie at or near their edges, and where its own levels pointed to a narrower gap. So a place that symmetry doesn't fix is usually taken from those bands, and is only rough.", "The change that spin–orbit coupling makes to the gap is from HSE06 made self-consistent with it.", "Coordinates of k are in the reciprocal axes of the conventional cell."], "structure": {"cell": {"a": 5.326, "b": 9.219, "c": 5.652, "beta": 108.37}, "sites": [["Na", "2a", 0, 0, 0], ["Na", "4g", 0, 0.328, 0], ["Mg", "4h", 0, 0.1663, 0.5], ["Sb", "2d", 0, 0.5, 0.5], ["O", "4i", 0.2512, 0, 0.7028], ["O", "8j", 0.2265, 0.3413, 0.7038]], "relaxed_in": "r²SCAN", "starting_structure": "a calculated one, made by putting other elements into a structure from the Materials Project or the Crystallography Open Database and relaxing it with the learned potential PET-OMat"}, "values": {"band_gap_eV": 5.14, "gap_type": "indirect", "valence_top_at": "near k = (0.37, 0.4, −0.14)", "conduction_bottom_at": "Γ", "least_direct_gap_eV": 5.28, "least_direct_gap_at": "Γ", "band_gap_with_spin_orbit_eV": 5.14, "least_direct_gap_with_spin_orbit_eV": 5.27}, "ground_state": {"method": "r²SCAN", "program": "dft", "energy_above_hull_meV_per_atom": 0, "band_gap_eV": 4.1, "band_gap_with_spin_orbit_eV": 4.1, "magnetic_order": "none"}, "run_times": {"this_property": ["HSE06 single point with band energies, 2 runs (12 atoms): 12 s (36 k-points, bands at 4 k-points) and 15 s (30 k-points, bands at 1 k-point) on 16 vCPUs (Intel Xeon).", "HSE06+SOC single point with band energies (12 atoms, 30 k-points, bands at 1 k-point): 62 s on 16 vCPUs (Intel Xeon).", "Together these used 24 vCPU-minutes."]}}